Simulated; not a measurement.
{"formula": "BaCuZnGe2", "space_group": "I-4m2", "property": "orbital make-up of the electronic states", "method": {"name": "r²SCAN, with Löwdin's projections of the states", "program": "our DFT code", "known_error": "In our tests on 61 crystals, our DFT code and VASP agreed within 0.05 eV on a centre and 1 point on a share nine times in ten, but another choice of orbitals often changes a share by 10 to 60% of itself, and typically moves a centre by 0.1 eV, or by 0.3 for an early metal's d and 0.7 for a metal's p."}, "notes": ["Our DFT code projects the states on free atoms' orbitals, made orthogonal by Löwdin's method, and our own script averages over energy, so counts and shares are approximate.", "A shell's centre is the mean energy of the middle 80% of its filled states, over all its element's atoms, and its marks are the means around their 10% and 90% points. Its count includes its share of the bonds, so a formally empty shell has one too.", "In our tests against measurement (in arXiv:1505.05245 and arXiv:2007.11150), r²SCAN put the d states of Zn and Cd 1.6 to 3.2 eV too high.", "Energies are from the Fermi level, and states are counted down to −12 eV, or −17 for Ba 5p, Zn 3d, Ge 4s and Ge 4p. A shell may have gaps between its marks, so its centre is a mean and needn't be a level. Weight in a distant band can pull a mark far out, and the centre too.", "Densities of states are of both spins, and are converged to about 5%, except beside narrow peaks and in dips. Those at the Fermi level are averaged over about 0.1 eV, so beside a steep edge they take in its tail.", "The rest of the states lies in shells that aren't named, such as most elements' outer s, or in no orbital, as between the atoms. Most metals' empty p shells aren't projected on, so their neighbours' counts and shares take in part of that weight.", "The empty d shell of Ba is projected on for the shares, and not for the counts.", "The d shell of Ba is wide enough to take in part of the neighbours' states, so its weight at the Fermi level can be too high.", "These states are calculated without spin–orbit coupling, which would split Ba 5p."], "structure": {"cell": {"a": 4.428, "c": 10.558}, "sites": [["Ba", "2a", 0, 0, 0], ["Cu", "2c", 0, 0.5, 0.25], ["Zn", "2d", 0, 0.5, 0.75], ["Ge", "4e", 0, 0, 0.3743]], "relaxed_in": "r²SCAN", "starting_structure": "a calculated one from the Alexandria database"}, "values": {"filled_shells": {"Ba 5p": {"electrons_per_atom": 6.0, "centre_eV": -13.26, "lower_mark_eV": -13.5, "upper_mark_eV": -11.7}, "Cu 3d": {"electrons_per_atom": 9.8, "centre_eV": -2.91, "lower_mark_eV": -3.5, "upper_mark_eV": -2.0}, "Zn 3d": {"electrons_per_atom": 10.0, "centre_eV": -7.51, "lower_mark_eV": -7.9, "upper_mark_eV": -7.2}, "Ge 4s": {"electrons_per_atom": 1.6, "centre_eV": -8.43, "lower_mark_eV": -10.3, "upper_mark_eV": -3.4}, "Ge 4p": {"electrons_per_atom": 3.6, "centre_eV": -2.57, "lower_mark_eV": -6.5, "upper_mark_eV": -0.6}}, "states_at_the_fermi_level_per_eV_per_atom": 0.31, "mean_states_per_eV_per_atom_in_ranges_from_the_fermi_level": {"−1.5 to 0 eV": 0.48, "−0.3 to 0 eV": 0.35, "0 to 0.3 eV": 0.28, "0 to 1.5 eV": 0.26}, "shares_at_the_fermi_level_percent": {"Ge 4p": 53, "Ba 5d": 24, "Cu 3d": 9, "Ge 4s": 3, "Zn 3d": 1, "the rest": 11}, "states_at_the_fermi_level_per_eV_per_atom_of_its_element": {"Ba 5d": 0.37, "Cu 3d": 0.14, "Zn 3d": 0.014, "Ge 4s": 0.023, "Ge 4p": 0.41}}, "ground_state": {"method": "r²SCAN", "program": "our DFT code", "energy_above_hull_meV_per_atom": 29, "magnetic_order": "none"}, "notes_on_the_results": {"notes": ["Within 1.5 eV of the Fermi level the density of states, per eV and atom and averaged over about 0.1 eV, is highest (0.72) at −1.05 eV. Within 1.5 eV of the Fermi level it is lowest (0.14) at +0.55 eV."]}, "run_times": {"this_property": ["Our DFT code, r²SCAN single point with density of states, 2 runs (5 atoms, 9×9×9 k-mesh, 16×16×16 k-mesh for the density of states): 66 to 67 s each on 4 vCPUs (AMD EPYC).", "Of these, the runs added for the analysis of the shells (methods run: r²SCAN) used 4.4 vCPU-minutes.", "Of these, the runs added for the analysis of the Fermi level (methods run: r²SCAN) used 4.5 vCPU-minutes.", "A calculation may also rest on runs that weren't added for it."]}}